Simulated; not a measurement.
{"formula": "Ag2GaSnSe4", "space_group": "I-4", "property": "Bader charges", "method": {"name": "r²SCAN+rVV10, with Bader's analysis of the density", "program": "our DFT code", "known_error": "In our tests on over 100 crystals, our DFT code's and VASP's mean charges of an element differed by 0.01 e in the median, and by about 0.3 e at most, in perchlorates, where our DFT code's match a calculation with all the electrons."}, "notes": ["A Bader charge is not an oxidation state: in a salt it's usually smaller, and in an alloy it also counts how the atoms share the space.", "Our own script averages the atoms' charges, and gives any maximum of the density on a bond between two like atoms of a non-metal or metalloid to those atoms.", "Electrons between the atoms, as in an electride, count as an atom's unless the density has a maximum there.", "The values leave out spin–orbit coupling."], "caution": "The crystal's structure or ground state is in some doubt; see the notes after the results.", "values": {"mean_charges_e": {"Ag": 0.32, "Ga": 1.07, "Sn": 1.05, "Se": -0.69}, "mean_basin_volumes_Å3": {"Ag": 23.9, "Ga": 15.1, "Sn": 25.9, "Se": 31.8}}, "structure": {"cell": {"a": 6.05, "c": 11.8}, "sites": [["Ag", "2a", 0, 0, 0], ["Ag", "2c", 0, 0.5, 0.25], ["Ga", "2b", 0, 0, 0.5], ["Sn", "2d", 0, 0.5, 0.75], ["Se", "8g", 0.2267, 0.2408, 0.3844]], "relaxed_in": "r²SCAN+rVV10", "starting_structure": "a calculated one from the Alexandria database"}, "ground_state": {"method": "r²SCAN+rVV10", "program": "our DFT code", "energy_above_hull_meV_per_atom": 103, "magnetic_order": "ferromagnetic", "kind_of_order_is_decided_in_this_method": false}, "notes_on_the_results": {"notes": ["The remaining notes are on the crystal's structure and ground state.", "The magnetic order is undecided, since no order with opposed spins was tried. DFT often gives a metal weak moments that the real one lacks, so this one's may not be real."]}, "run_times": {"this_property": ["Our DFT code, r²SCAN+rVV10 single point with Bader charges (8 atoms, 432 k-points, spin-polarised): 54 s on 16 vCPUs (AMD EPYC)."]}}